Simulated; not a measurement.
{"formula": "MgHgSn2P4", "space_group": "I-4", "property": "point defect", "of": {"defect": "interstitial H"}, "method": {"name": "r²SCAN+rVV10 supercell at one k-point, searched from several starting structures in PBEsol, corrected for its size, and set against HSE06's band edges", "program": "VASP 6.6.1, with our DFT code for the band edges and the permittivity, and pydefect 0.10.1 for the correction"}, "notes": ["Charges from +1 to −1 were calculated, in a supercell of 48 atoms whose images lie 10.9 Å apart. There, at one mean-value k-point, away from Γ, VASP relaxed ten defect structures with PBEsol, and then, with r²SCAN+rVV10, the best at each charge that the defect held. A relaxation stops, often at its first step in the second functional, once it is predicted to gain under 4 meV more in the first or 8 meV in the second, and that gain is counted. One that runs out of steps may have up to 50 meV left. The size correction (after Kumagai and Oba) uses a static permittivity of 13.6 to 13.9 by axis.", "H₂ is taken as no richer than at 1000 K and 1 bar, and all else is at 0 K.", "Only its likeliest places were calculated, so a lower one may have been missed. Only the nearest neighbours are listed, so longer bonds may be left out.", "The remaining notes are on the crystal's structure and ground state.", "Without spin–orbit coupling, a narrow gap in r²SCAN+rVV10 of a compound of Sb, Te, Hg or Tl can be too wide as well as too narrow."], "structure": {"cell": {"a": 5.889, "c": 11.505}, "sites": [["Mg", "2a", 0, 0, 0], ["Hg", "2c", 0, 0.5, 0.25], ["Sn", "2b", 0, 0, 0.5], ["Sn", "2d", 0, 0.5, 0.75], ["P", "8g", 0.2457, 0.2527, 0.6237]], "relaxed_in": "r²SCAN+rVV10", "starting_structure": "a calculated one from the Open Quantum Materials Database"}, "values": {"host_band_gap_eV": 1.35, "stable_charges": [1, -1], "transition_levels": [{"charges": "+1/-1", "above_valence_band_eV": 1.22, "below_conduction_band_eV": 0.12}], "formation_energy_with_fermi_level_at_valence_band_top_eV": {"+1": 0.49, "-1": 2.94}, "formation_energy_with_fermi_level_in_mid_gap_eV": 1.17, "growth_for_these_energies": {"favours_the_defect": "most", "chemical_potentials_from_elements_at_0_K_eV": {"H": -0.71}, "in_equilibrium_with": ["H₂ gas at 1000 K and 1 bar"]}}, "ground_state": {"method": "r²SCAN+rVV10", "program": "our DFT code", "energy_above_hull_meV_per_atom": 43, "magnetic_order": "none"}, "notes_on_the_results": {"notes": ["Aligned by the mean electrostatic potential, HSE06's valence-band top lies 0.23 eV below r²SCAN+rVV10's, and its conduction-band bottom 0.13 eV above r²SCAN+rVV10's, whose gap is 0.98 eV with the supercell's settings. These values leave out spin–orbit coupling, which narrows the ground state's gap by 0.02 eV. Unless it is said below, a deep level stays put while those edges move, so its depth changes by that edge's shift.", "The level (+1/−1) takes more than one electron at once (negative U), and there the charge 0 lies 0.12 eV higher by a hydrogen-like estimate.", "At a charge of +1, it has 1 P at 1.44 Å. At a charge of −1, it has 1 P at 1.40 Å, and one P atom has moved 0.9 Å towards it.", "H is bonded at −1 as it is at +1, so it isn't a hydride there, and the two electrons are on the host."], "on_the_method": {"known_error": "This sort of defect wasn't checked systematically, but donors' levels deeper than 0.1 eV were 0.4 eV from measured ones on average, and anion vacancies' 0.6 eV; formation energies were 0.5 eV off for Schottky and Frenkel pairs, nearly all in halides, and a like calculation of neutral oxygen vacancies was 0.8 eV off."}}, "run_times": {"this_property": ["Our DFT code, r²SCAN single point, 2 runs (8 atoms): 6 s (4×4×4 k-mesh) and 10 s (200 k-points) on 4 vCPUs (AMD EPYC).", "Our DFT code, r²SCAN single point with band energies, 2 runs (8 atoms, 4×4×4 k-mesh): 6 s (bands at 18 k-points) and 11 s (bands at 62 k-points) on 4 vCPUs (AMD EPYC).", "Our DFT code, HSE06 single point with band energies (8 atoms, 75 k-points, bands at 2 k-points): 27 s on 16 vCPUs (AMD EPYC 9R45).", "Our DFT code, r²SCAN single point with band energies (8 atoms, 5×5×5 k-mesh, bands at 4 k-points): 28 s on 4 vCPUs (AMD EPYC 7R43).", "Our DFT code, r²SCAN DFPT Γ-point phonons, permittivity and Born charges with their ground state (8 atoms, 128 k-points, 9×9×9 k-mesh for the density and further k-points of its own for the field's response): 85 s on 16 vCPUs (Intel Xeon).", "pydefect, finite-size charge corrections, 11 runs: 2 s each on 4 vCPUs, summing to 22 s.", "Its runs, timed or not, include those on the perfect crystal, and any on an element, but not those behind its hull of competing phases."]}}